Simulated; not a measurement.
{"formula": "Tl4Y3BiTe8", "space_group": "R-3m", "property": "orbital make-up of the electronic states", "method": {"name": "r²SCAN+rVV10, with Löwdin's projections of the states", "program": "our DFT code", "known_error": "In our tests on 61 crystals, our DFT code and VASP agreed within 0.05 eV on a centre and 1 point on a share nine times in ten, but another choice of orbitals often changes a share by 10 to 60% of itself, and typically moves a centre by 0.1 eV, or by 0.3 for an early metal's d and 0.7 for a metal's p."}, "notes": ["Our DFT code projects the states on free atoms' orbitals, made orthogonal by Löwdin's method, and our own script averages over energy, so counts and shares are approximate.", "A shell's centre is the mean energy of the middle 80% of its filled states, over all its element's atoms, and its marks are the means around their 10% and 90% points. Its count includes its share of the bonds, so a formally empty shell has one too.", "Energies are from the valence-band top, and states are counted down to −17 eV. A shell may have gaps between its marks, so its centre is a mean and needn't be a level. Weight in a distant band can pull a mark far out, and the centre too.", "The shares of the highest filled and the lowest empty state are means over any states that are degenerate with them. Those within 0.3 eV can differ, since a flatter band nearby can outweigh that state.", "The rest of the states lies in shells that aren't named, such as most elements' outer s, or in no orbital, as between the atoms. Most metals' empty p shells aren't projected on, so their neighbours' counts and shares take in part of that weight.", "The d shell of Y is wide enough to take in part of the neighbours' states, so its weight in the filled states can be too high.", "These states are calculated without spin–orbit coupling, which would split Bi 6p, Te 5p and Tl 6p, and could mix or swap the make-up of the band edges.", "The remaining notes are on the crystal's structure and ground state.", "Without spin–orbit coupling, the gap in r²SCAN+rVV10 of a compound of Pb, Bi or Po can be far wider than the real one, as it is in PbTe and Bi₂Te₃.", "With spin–orbit coupling a gap in r²SCAN+rVV10 is usually too narrow, so it needn't be nearer the real one than the gap without."], "structure": {"cell": {"a": 8.891, "c": 24.111}, "sites": [["Tl", "3a", 0, 0, 0], ["Tl", "9e", 0.5, 0, 0], ["Y", "9d", 0.5, 0, 0.5], ["Bi", "3b", 0, 0, 0.5], ["Te", "6c", 0, 0, 0.2386], ["Te", "18h", 0.1644, 0.8356, 0.0941]], "relaxed_in": "r²SCAN+rVV10", "starting_structure": "a calculated one from the Alexandria database"}, "values": {"filled_shells": {"Tl 6s": {"electrons_per_atom": 1.9, "centre_eV": -5.39, "lower_mark_eV": -6.6, "upper_mark_eV": -1.6}, "Tl 6p": {"electrons_per_atom": 1.1, "centre_eV": null, "lower_mark_eV": null, "upper_mark_eV": -2.0}, "Y 4d": {"electrons_per_atom": 1.8, "centre_eV": null, "lower_mark_eV": null, "upper_mark_eV": -1.6}, "Bi 6s": {"electrons_per_atom": 2.0, "centre_eV": -11.43, "lower_mark_eV": -13.0, "upper_mark_eV": -5.2}, "Bi 6p": {"electrons_per_atom": 2.5, "centre_eV": null, "lower_mark_eV": null, "upper_mark_eV": -2.5}, "Te 5s": {"electrons_per_atom": 1.7, "centre_eV": -11.2, "lower_mark_eV": -12.2, "upper_mark_eV": -9.4}, "Te 5p": {"electrons_per_atom": 4.5, "centre_eV": -2.65, "lower_mark_eV": -4.7, "upper_mark_eV": -1.4}}, "shares_within_0.3_eV_of_the_valence_band_top_percent": {"Te 5p": 71, "Tl 6s": 22, "Y 4d": 2, "Tl 6p": 2, "Te 5s": 1, "Bi 6p": 1, "the rest": 1}, "shares_within_0.3_eV_of_the_conduction_band_bottom_percent": {"Bi 6p": 35, "Tl 6p": 34, "Te 5p": 11, "Te 5s": 8, "Y 4d": 6, "the rest": 4}, "shares_of_the_highest_filled_state_percent": {"Te 5p": 74, "Tl 6s": 23, "Te 5s": 1, "Bi 6p": 1, "the rest": 1}, "shares_of_the_lowest_empty_state_percent": {"Bi 6p": 51, "Tl 6p": 30, "Te 5p": 8, "Te 5s": 8, "the rest": 4}}, "ground_state": {"method": "r²SCAN+rVV10", "program": "our DFT code", "energy_above_hull_meV_per_atom": 5, "magnetic_order": "none"}, "notes_on_the_results": {"notes": ["Part of Tl 6p lies far down, among the s bands, which pull its lower mark down to −11.4 eV, and can pull its centre too, which comes out at −4.61 eV, so neither is given as a value.", "Part of Y 4d lies far down, among the s bands, which pull its lower mark down to −9.7 eV, and can pull its centre too, which comes out at −3.20 eV, so neither is given as a value.", "Part of Bi 6p lies far down, among the s bands, which pull its lower mark down to −9.7 eV, and can pull its centre too, which comes out at −4.32 eV, so neither is given as a value.", "The remaining notes are on the crystal's structure and ground state.", "Spin–orbit coupling takes the ground state's density of states at the Fermi level from 0.00 to 0.02 per eV per atom."]}, "run_times": {"this_property": ["Our DFT code, r²SCAN+rVV10 single point with density of states (16 atoms, 4×4×4 k-mesh, 8×8×8 k-mesh for the density of states): 2.7 min on 16 vCPUs (Intel Xeon)."]}}